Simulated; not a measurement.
{"formula": "K2Mo2O7", "space_group": "P-1", "property": "the electronic and static permittivities, Born charges and optical vibrations at Γ", "method": {"name": "the dielectric response, starting from the crystal as relaxed in r²SCANh", "program": "our DFT code", "run_in": "r²SCANh", "as_run": ["Our DFT code calculated the response to a field and the vibrations at Γ by perturbation theory in r²SCANh, for the relaxed crystal. The force constants come from a coarser k-mesh than usual, and are corrected by the change that r²SCAN shows between the two."], "by_quantity": ["birefringence: r²SCANh, of the electrons alone, at long wavelengths; in size", "refractive index: r²SCANh, of the electrons alone, at long wavelengths"], "in_general": "Perturbation theory gives the electronic permittivity and, except in most magnets, the Born charges. Where it can't take the ground state's functional, another stands in. Harmonic vibrations give the ions' part. Against measurements, r²SCAN's electronic permittivity was typically 5% off (HSE06's 2%), at worst 31% high or 66% low, and the top frequency 3%. Across 120 crystals, r²SCAN's static permittivity was typically 4% off below 20, and 21% above. Our DFT code gives the electrons' response and force constants. A repeat uses VASP. Our own scripts take slopes where runs give only forces or Berry phases, impose symmetry and sum rules, find the modes, and apply Gonze and Lee's formulas."}, "notes": ["Our DFT code calculated the response to a field and the vibrations at Γ by perturbation theory in r²SCANh, for the relaxed crystal. The force constants come from a coarser k-mesh than usual, and are corrected by the change that r²SCAN shows between the two."], "values": {"electronic_permittivity": 3.04, "static_permittivity": 10.3, "refractive_index": 1.742, "birefringence": 0.199, "lowest_optical_vibration_at_Γ_in_cm⁻¹": 47, "highest_vibration_at_Γ_without_the_longitudinal_shift_in_cm⁻¹": 971, "highest_vibration_at_Γ_with_the_longitudinal_shift_in_cm⁻¹": 980}, "structure": {"cell": {"a": 6.969, "b": 7.229, "c": 7.548, "alpha": 82.12, "beta": 68.36, "gamma": 85.73}, "sites": [["K", "2i", 0.1944, 0.3376, 0.3442], ["K", "2i", 0.261, 0.8805, 0.0644], ["Mo", "2i", 0.2538, 0.4119, 0.8067], ["Mo", "2i", 0.3272, 0.8499, 0.5538], ["O", "2i", 0.0093, 0.5905, 0.1502], ["O", "2i", 0.1197, 0.9604, 0.7107], ["O", "2i", 0.2138, 0.7087, 0.4539], ["O", "2i", 0.3233, 0.2711, 0.9805], ["O", "2i", 0.3508, 0.649, 0.7663], ["O", "2i", 0.3795, 0.3141, 0.5928], ["O", "2i", 0.4428, 0.0313, 0.3586]], "relaxed_in": "r²SCANh", "starting_structure": "a measured one from the Crystallography Open Database"}, "notes_on_the_results": {"notes": ["Electronic permittivity ε∞, with the ions held: principal values of 2.67, 3.08 and 3.36, with a mean of 3.04. Well below the gap and above the vibrations, the mean gives a refractive index of 1.742, and the birefringence is 0.199.", "Born charges in e, as means over directions, with their range over an element's sites: K +1.28 to +1.35, Mo +4.20 to +5.02, O −2.12 to −1.46.", "Static permittivity, with the ions free and the cell held: principal values of 6.37, 9.74 and 14.7, with a mean of 10.3. Of the 7.22 that the ions add to the mean, 1.17 comes from the vibration at 82 cm⁻¹ (kinetic energy 54% K, 29% O and 17% Mo), 1.12 from that at 103 cm⁻¹ (65% K and 26% O) and 0.74 from that at 170 cm⁻¹ (76% O and 15% Mo). The lowest vibration that adds 0.1 or more is at 74 cm⁻¹ (57% K, 29% O and 14% Mo), and adds 0.74. The polar vibrations' mean frequency, weighted by what each adds and taken over inverse squares, is 112 cm⁻¹.", "Optical vibrations at Γ, without the longitudinal shift, run from 47 to 971 cm⁻¹, and number 63. The lowest one's kinetic energy is 41% K, 37% O and 22% Mo, and the highest one's 91% O. With the field that a long polar wave brings, the highest frequency in any direction is 980 cm⁻¹."]}, "run_times": {"this_calculation": ["Our DFT code, r²SCANh DFPT Γ-point phonons with their ground state (22 atoms, 12 k-points): 77 min on 16 vCPUs (Intel Xeon).", "Our DFT code, r²SCAN DFPT Γ-point phonons with their ground state, 2 runs (22 atoms): 18 s (12 k-points) and 39 s (36 k-points) on 16 vCPUs (AMD EPYC).", "Our DFT code, r²SCANh single point (22 atoms, 8 k-points): 16 s on 16 vCPUs (AMD EPYC).", "Our DFT code, r²SCANh DFPT permittivity and Born charges with their ground state (22 atoms, 8 k-points): 3.3 min on 16 vCPUs (AMD EPYC).", "Together these used 22 vCPU-hours."]}}